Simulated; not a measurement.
{"formula": "Zr3GeO8", "space_group": "I-42m", "property": "point defect", "of": {"defect": "Nb on Zr's site", "site": ["Zr", "2a", 0, 0, 0]}, "method": {"name": "r²SCAN supercell at one k-point, searched from several starting structures in PBEsol, relaxed in VASP, given its energies by single points in our DFT code, corrected for its size, and set against HSE06's band edges, with VASP's changes of energy in a larger supercell of 144 atoms", "program": "VASP 6.6.1 for the supercells' structures, with our DFT code for their energies, our DFT code for the band edges and the permittivity, and pydefect 0.10.1 for the correction", "known_error": "Twenty donors' levels were 0.15 eV from measured ones on average, but the seven deeper than 0.1 eV were 0.4 off and the worst 1.4; formation energies were 0.5 eV off for Schottky and Frenkel pairs, nearly all in halides, and a like calculation of neutral oxygen vacancies was 0.8 eV off; those tests had no larger supercell. All those tests but the oxygen vacancies' had VASP's energies for the supercells, and not our DFT code's. The cells weren't relaxed again in our DFT code, which would usually change the energies only slightly. A capture's relaxation and emission peak are more sensitive to that."}, "notes": ["Where Nb has a partly filled d or f shell, its levels are less sure, since r²SCAN misplaces such a shell.", "The remaining notes are on the crystal's structure and ground state.", "The gap in r²SCAN is typically 20 to 30% too narrow, by our tests."], "values": {"host_band_gap_eV": 5.72, "stable_charges": [1, 0, -1], "transition_levels": [{"charges": "+1/0", "above_valence_band_eV": 3.47, "below_conduction_band_eV": 2.26}, {"charges": "0/-1", "above_valence_band_eV": 4.92, "below_conduction_band_eV": 0.8}], "formation_energy_with_fermi_level_at_valence_band_top_eV": {"+1": -2.65, "0": 0.82, "-1": 5.74}, "formation_energy_with_fermi_level_in_mid_gap_eV": 0.22, "growth_for_these_energies": {"favours_the_defect": "most", "chemical_potentials_from_elements_at_0_K_eV": {"Nb": -3.14, "Zr": -5.65}, "in_equilibrium_with": ["elemental Ge", "solid ZrGeO₄ from the Materials Project", "solid Nb₂O₅ from the Materials Project"]}, "unpaired_electrons": {"+1": 0, "0": 1, "-1": 2}, "capture_of_a_carrier": {"charge_before": 0, "captures": "hole", "zero_phonon_line_eV": 3.47, "relaxation_energy_eV": 0.77, "mean_phonon_energy_meV": 73, "huang_rhys_factor": 10.6, "classical_barrier_to_nonradiative_capture_eV": 2.35, "emission_peak_if_radiative_eV": 2.7, "emission_width_at_300_K_eV": 0.59}}, "structure": {"cell": {"a": 5.015, "c": 10.493}, "sites": [["Zr", "2a", 0, 0, 0], ["Zr", "4d", 0, 0.5, 0.25], ["Ge", "2b", 0, 0, 0.5], ["O", "8i", 0.1961, 0.1961, 0.1598], ["O", "8i", 0.2132, 0.2132, 0.4113]], "relaxed_in": "r²SCAN", "starting_structure": "a measured one from the Crystallography Open Database"}, "ground_state": {"method": "r²SCAN", "program": "our DFT code", "energy_above_hull_meV_per_atom": 2, "magnetic_order": "none"}, "notes_on_the_results": {"notes": ["Charges from +1 to −1 were calculated, in a supercell of 60 atoms whose images lie 9.5 Å apart. There, at one mean-value k-point, away from Γ, VASP relaxed 19 defect structures with PBEsol, and then, with r²SCAN, the best at each charge that the defect held. A relaxation stops, often at its first step in the second functional, once it is predicted to gain under 4 meV more in the first or 8 meV in the second, and that gain is counted. One that runs out of steps may have up to 50 meV left. The size correction (after Kumagai and Oba) uses a static permittivity of 16 to 27 by axis. Each of two sites of Zr had its own search through the charges. The numbers here are for the site Zr1, on which the defect costs least in r²SCAN, to within 0.05 eV, at a charge of 0.", "Aligned by the mean electrostatic potential, HSE06's valence-band top lies 0.74 eV below r²SCAN's, and its conduction-band bottom 0.39 eV above r²SCAN's, whose gap is 4.60 eV with the supercell's settings. Unless it is said below, a deep level stays put while those edges move, so its depth changes by that edge's shift.", "The formation energies and levels are from single points in our DFT code with r²SCAN, at the same k-point, on the structures that VASP relaxed: the perfect cell's and the defect's at charges of +1, 0 and −1. The elements' energies are our DFT code's too, as the chemical potentials are. The structures, the spins, the orbitals that decide which states count, the changes in the larger supercell and the relaxation that follows a capture are VASP's. So are r²SCAN's own gap and band edges above, and the energy by which the perfect crystal traps a carrier, which therefore compares only roughly with the energies here. Any other structure's energy is VASP's, plus the two codes' difference at the nearest of those charges.", "With r²SCAN, VASP also relaxed the states that are stable or nearly so in a larger supercell, of 144 atoms whose images lie 11.9 Å apart, and corrected them likewise. That changed their energies by 0.00 eV at +1, 0.00 eV at 0 and +0.02 eV at −1. The results include those changes, while the structures, the relaxation that follows a capture and any other state's energy are the first cell's. Counting from the valence-band top, the first cell alone gave (+1/0) at 3.47 eV; (0/−1) at 4.90 eV.", "At a charge of +1, it has 8 O at 2.12 to 2.16 Å, where Zr had 8 O at 2.18 to 2.24 Å. At a charge of 0, with one unpaired electron and 92% of the atoms' spin on one Nb, it has 8 O at 2.13 to 2.26 Å, where Zr had 8 O at 2.18 to 2.24 Å. At a charge of −1, with two unpaired electrons and 90% of the atoms' spin on one Nb, it has 8 O at 2.21 to 2.31 Å, where Zr had 8 O at 2.18 to 2.24 Å.", "These energies put the crystal 2 meV per atom above its competing phases of other formulas, which is within the functional's error, so it is taken as level with them, which narrows the chemical potentials' range or fixes them.", "At a charge of 0 the defect can capture a hole from the valence-band top, which frees 3.47 eV. The atoms then move, by 1.5 amu^½ Å in mass-weighted distance, and give 0.77 eV to phonons, so the emission peaks at 2.70 eV. Of that relaxation, 0.38 eV is the correction for the cell's size, mostly for the ions' polarisation beyond it. The motion and its forces are only those within the cell. By the forces that set off that motion, the phonons' mean energy is 73 meV, and so the Huang–Rhys factor is 11. That makes the band 0.56 eV wide at half its height in the cold, and 0.59 eV at 300 K. The two states' parabolas cross 2.3 eV up, which is the classical barrier to capture without light. Any error in HSE06's gap passes into these energies. Stiff modes rule the phonons' mean energy, so the Huang–Rhys factor is a lower bound. The hole is taken from its band's edge, though by this method it first traps itself in this crystal, by 0.42 eV, which would lower the zero-phonon line by as much. In our tests in GaN, this method's emission peaks were 0.15 to 0.9 eV too low.", "The levels on the other site are only for information, and are from r²SCAN's energies in the first supercell, counted from HSE06's valence-band top. On Zr2 it costs 0.54 eV less in mid-gap, and has (+1/0) at 4.06 eV; (0/−1) at 4.57 eV.", "O₂ is taken as no richer than at 1000 K and 1 bar, and all else is at 0 K. With the Fermi level less than 2.65 eV above the valence-band top its energy is below zero, so it would form until it had pushed the Fermi level back.", "Each charge's spin was chosen in PBEsol, at a k-point that splits degenerate levels, so a higher one may be the true one. Only the nearest neighbours are listed, so longer bonds may be left out. An element's sites are numbered in the order in which the structure lists them. HSE06 often makes so wide a gap too narrow, by a few tenths of an eV or, in the widest, by over 2 eV, so levels may lie further from one edge or both than is given, and one just inside the true gap may be missed. The edges' error also passes into the formation energies of charged states, and of those with a shallow or localised carrier."]}, "run_times": {"this_property": ["Our DFT code, r²SCAN single point, 5 runs: from 4 s (12 atoms, 75 k-points) to 27 s (60 atoms, 1 k-point, spin-polarised) on 4 vCPUs, summing to 86 s.", "Our DFT code, HSE06 single point with band energies (12 atoms, 75 k-points, bands at 6 k-points): 53 s on 16 vCPUs (AMD EPYC).", "Our DFT code, r²SCAN single point with band energies (12 atoms, 147 k-points, bands at 4 k-points): 10 s on 4 vCPUs (Intel Xeon 6975P-C).", "Our DFT code, r²SCAN DFPT Γ-point phonons, permittivity and Born charges with their ground state (12 atoms, 75 k-points, 75-point k-mesh for the density and further k-points of its own for the field's response): 77 s on 4 vCPUs (Intel Xeon Platinum 8488C).", "pydefect, finite-size charge corrections, 23 runs: 2 s each on 4 vCPUs (Intel Xeon), summing to 46 s.", "Its runs, timed or not, include those on the perfect crystal, and any on an element, but not those behind its hull of competing phases."]}}